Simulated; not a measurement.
{"series": "On surfaces of Al₂O₃ that end in a halide, a metal atom takes 1 Me₂amd in exchange for the surface's halide", "what_changes": "the face or the site", "about": "These values are gathered from the members' own records, and the series may have further members that aren't given here. A pair of members is compared in the methods that have both. The methods disagree on it if two put it in opposite orders, each by more than any stated margin, and it's otherwise too close to tell if one is within that margin. Signs are counted likewise. A percentage is null where the mean size is within the margin. Agreement between methods doesn't show that they're right.", "quantities": [{"quantity": "the energy to take up the last ligand from its acid, in eV", "methods_and_checks": ["A model of a step in thermal atomic layer etching. Materials and reagents are varied systematically, so this pair needn't be a known or workable etch. Each value is the energy of its equation's right side less the left, so a large positive one is a very unfavourable step. What isn't in square brackets is a gas. Each gas is the one written molecule, though some would condense or form dimers, as those of Al and Ga do strongly. Plane-wave PAW DFT, with no zero-point terms. Learned potentials proposed the structures, r²SCAN+rVV10 converged them, and any other method is a single point on those. RPBE has no dispersion term, so can put a state that dispersion binds, as it does a large adsorbed molecule, far too high. This sort missed our check against the temperatures at which chlorosilanes and TiCl₄ begin to etch fluoride powders, which tests only an order. Over 17 cases, the energy of an atom's whole removal from one flat face in r²SCAN+rVV10 put 28 of 38 like pairs (74%) in the measured order, where the mark was 75% and chance gives 50%. Those cases rest on seven slabs, and no other ligand or sort of surface was tested. With two or more ligands on the atom, one search alone can miss a far lower form. "], "members": [{"member": "amorphous Al₂O₃ with 7.2 F per nm²", "note": "[surface] + H(Me₂amd) → [Al with 1 Me₂amd] + HF. With 1 Me₂amd, the Al atom has moved 2.7 Å from its site. Me₂amd is N,N'-dimethylacetamidinate. The whole face can rebuild to a lower form. Its own record lists a doubt.", "r²SCAN+rVV10": -0.51, "HSE06-D3(BJ)": -0.53, "rev-vdW-DF2": -0.57, "RPBE": -0.01, "ωB97M-V": -0.67}, {"member": "fluorinated α-Al₂O₃(0001), with 10.2 F per nm²", "note": "[surface] + H(Me₂amd) → [Al with 1 Me₂amd] + HF. It starts from a rebuilt surface, 0.97 eV below the prepared one in r²SCAN+rVV10, in which the Al atom has moved 5.5 Å and has 3 F and 3 O as neighbours. Me₂amd is N,N'-dimethylacetamidinate. Its own record lists a doubt.", "r²SCAN+rVV10": -1.33, "HSE06-D3(BJ)": -1.48, "rev-vdW-DF2": -1.23, "RPBE": -0.55, "ωB97M-V": -1.4}, {"member": "fluorinated α-Al₂O₃(0001), with 15.3 F per nm²", "note": "[surface] + H(Me₂amd) → [Al with 1 Me₂amd] + HF. With 1 Me₂amd, 1 of the surface's own O has changed site. That state's energy includes this, on which the methods can differ much. With 1 Me₂amd, the Al atom has moved 2.5 Å from its site, and is already partly removed. Me₂amd is N,N'-dimethylacetamidinate. Its own record lists a doubt.", "r²SCAN+rVV10": 1.94, "HSE06-D3(BJ)": 1.79, "rev-vdW-DF2": 1.62, "RPBE": 1.49, "ωB97M-V": 1.81}], "agreement": {"margin": 0.03, "all methods but RPBE": {"on_each_member's_sign": {"agree": 3, "disagree": 0}, "on_each_pair's_order": {"agree": 3, "disagree": 0}}, "all methods": {"on_each_member's_sign": {"agree": 2, "disagree": 0, "too_close_to_tell": 1}, "on_each_pair's_order": {"agree": 3, "disagree": 0}}, "HSE06-D3(BJ) against r²SCAN+rVV10": {"on_each_member's_sign": {"agree": 3, "disagree": 0}, "on_each_pair's_order": {"agree": 3, "disagree": 0}, "mean_difference": -0.107, "mean_absolute_difference_as_percent_of_the_mean_size": 8.5, "mean_absolute_difference_in_changes_between_members_as_percent_of_their_mean_size": 4.0}, "rev-vdW-DF2 against r²SCAN+rVV10": {"on_each_member's_sign": {"agree": 3, "disagree": 0}, "on_each_pair's_order": {"agree": 3, "disagree": 0}, "mean_difference": -0.0933, "mean_absolute_difference_as_percent_of_the_mean_size": 12.7, "mean_absolute_difference_in_changes_between_members_as_percent_of_their_mean_size": 12.8}, "ωB97M-V against r²SCAN+rVV10": {"on_each_member's_sign": {"agree": 3, "disagree": 0}, "on_each_pair's_order": {"agree": 3, "disagree": 0}, "mean_difference": -0.12, "mean_absolute_difference_as_percent_of_the_mean_size": 9.5, "mean_absolute_difference_in_changes_between_members_as_percent_of_their_mean_size": 2.8}, "RPBE against r²SCAN+rVV10": {"on_each_member's_sign": {"agree": 2, "disagree": 0, "too_close_to_tell": 1}, "on_each_pair's_order": {"agree": 3, "disagree": 0}, "mean_difference": 0.277, "mean_absolute_difference_as_percent_of_the_mean_size": 45.8, "mean_absolute_difference_in_changes_between_members_as_percent_of_their_mean_size": 37.6}}}, {"quantity": "the energy for the atom to leave with its ligands, in eV", "methods_and_checks": ["A model of a step in thermal atomic layer etching. Materials and reagents are varied systematically, so this pair needn't be a known or workable etch. Each value is the energy of its equation's right side less the left, so a large positive one is a very unfavourable step. What isn't in square brackets is a gas. Each gas is the one written molecule, though some would condense or form dimers, as those of Al and Ga do strongly. Plane-wave PAW DFT, with no zero-point terms. Learned potentials proposed the structures, r²SCAN+rVV10 converged them, and any other method is a single point on those. RPBE has no dispersion term, so can put a state that dispersion binds, as it does a large adsorbed molecule, far too high. This sort missed our check against the temperatures at which chlorosilanes and TiCl₄ begin to etch fluoride powders, which tests only an order. Over 17 cases, the energy of an atom's whole removal from one flat face in r²SCAN+rVV10 put 28 of 38 like pairs (74%) in the measured order, where the mark was 75% and chance gives 50%. Those cases rest on seven slabs, and no other ligand or sort of surface was tested. With two or more ligands on the atom, one search alone can miss a far lower form. "], "members": [{"member": "amorphous Al₂O₃ with 7.2 F per nm²", "note": "[Al with 1 Me₂amd] → [vacancy] + AlF₂(Me₂amd). With 1 Me₂amd, the Al atom has moved 2.7 Å from its site. The whole face can rebuild to a lower form. Its own record lists a doubt.", "r²SCAN+rVV10": 3.41, "HSE06-D3(BJ)": 3.27, "rev-vdW-DF2": 2.98, "RPBE": 1.51, "ωB97M-V": 3.43}, {"member": "fluorinated α-Al₂O₃(0001), with 10.2 F per nm²", "note": "[Al with 1 Me₂amd] → [vacancy] + AlF₂(Me₂amd). It starts from a rebuilt surface, 0.97 eV below the prepared one in r²SCAN+rVV10, in which the Al atom has moved 5.5 Å and has 3 F and 3 O as neighbours. Its own record lists a doubt.", "r²SCAN+rVV10": 5.37, "HSE06-D3(BJ)": 5.29, "rev-vdW-DF2": 4.76, "RPBE": 3.16, "ωB97M-V": 5.3}, {"member": "fluorinated α-Al₂O₃(0001), with 15.3 F per nm²", "note": "[Al with 1 Me₂amd] → [vacancy] + AlF₂(Me₂amd). With 1 Me₂amd, 1 of the surface's own O has changed site. That state's energy includes this, on which the methods can differ much. With 1 Me₂amd, the Al atom has moved 2.5 Å from its site, and is already partly removed. Its own record lists a doubt.", "r²SCAN+rVV10": 2.5, "HSE06-D3(BJ)": 2.33, "rev-vdW-DF2": 2.03, "RPBE": 0.71, "ωB97M-V": 2.46}], "agreement": {"margin": 0.03, "all methods but RPBE": {"on_each_member's_sign": {"agree": 3, "disagree": 0}, "on_each_pair's_order": {"agree": 3, "disagree": 0}}, "all methods": {"on_each_member's_sign": {"agree": 3, "disagree": 0}, "on_each_pair's_order": {"agree": 3, "disagree": 0}}, "HSE06-D3(BJ) against r²SCAN+rVV10": {"on_each_member's_sign": {"agree": 3, "disagree": 0}, "on_each_pair's_order": {"agree": 3, "disagree": 0}, "mean_difference": -0.13, "mean_absolute_difference_as_percent_of_the_mean_size": 3.5, "mean_absolute_difference_in_changes_between_members_as_percent_of_their_mean_size": 3.1}, "rev-vdW-DF2 against r²SCAN+rVV10": {"on_each_member's_sign": {"agree": 3, "disagree": 0}, "on_each_pair's_order": {"agree": 3, "disagree": 0}, "mean_difference": -0.503, "mean_absolute_difference_as_percent_of_the_mean_size": 13.4, "mean_absolute_difference_in_changes_between_members_as_percent_of_their_mean_size": 6.3}, "ωB97M-V against r²SCAN+rVV10": {"on_each_member's_sign": {"agree": 3, "disagree": 0}, "on_each_pair's_order": {"agree": 3, "disagree": 0}, "mean_difference": -0.03, "mean_absolute_difference_as_percent_of_the_mean_size": 1.2, "mean_absolute_difference_in_changes_between_members_as_percent_of_their_mean_size": 3.1}, "RPBE against r²SCAN+rVV10": {"on_each_member's_sign": {"agree": 3, "disagree": 0}, "on_each_pair's_order": {"agree": 3, "disagree": 0}, "mean_difference": -1.97, "mean_absolute_difference_as_percent_of_the_mean_size": 52.3, "mean_absolute_difference_in_changes_between_members_as_percent_of_their_mean_size": 14.6}}}, {"quantity": "the energy of the whole removal from this site, in eV", "methods_and_checks": ["A model of a step in thermal atomic layer etching. Materials and reagents are varied systematically, so this pair needn't be a known or workable etch. Each value is the energy of its equation's right side less the left, so a large positive one is a very unfavourable step. What isn't in square brackets is a gas. Each gas is the one written molecule, though some would condense or form dimers, as those of Al and Ga do strongly. Plane-wave PAW DFT, with no zero-point terms. Learned potentials proposed the structures, r²SCAN+rVV10 converged them, and any other method is a single point on those. RPBE has no dispersion term, so can put a state that dispersion binds, as it does a large adsorbed molecule, far too high. This sort missed our check against the temperatures at which chlorosilanes and TiCl₄ begin to etch fluoride powders, which tests only an order. Over 17 cases, the energy of an atom's whole removal from one flat face in r²SCAN+rVV10 put 28 of 38 like pairs (74%) in the measured order, where the mark was 75% and chance gives 50%. Those cases rest on seven slabs, and no other ligand or sort of surface was tested. With two or more ligands on the atom, one search alone can miss a far lower form. "], "members": [{"member": "amorphous Al₂O₃ with 7.2 F per nm²", "note": "[surface] + H(Me₂amd) → [vacancy] + AlF₂(Me₂amd) + HF. The whole face can rebuild to a lower form. Its own record lists a doubt.", "r²SCAN+rVV10": 2.91, "HSE06-D3(BJ)": 2.73, "rev-vdW-DF2": 2.4, "RPBE": 1.5, "ωB97M-V": 2.76}, {"member": "fluorinated α-Al₂O₃(0001), with 10.2 F per nm²", "note": "[surface] + H(Me₂amd) → [vacancy] + AlF₂(Me₂amd) + HF. It starts from a rebuilt surface, 0.97 eV below the prepared one in r²SCAN+rVV10, in which the Al atom has moved 5.5 Å and has 3 F and 3 O as neighbours. Its own record lists a doubt.", "r²SCAN+rVV10": 4.04, "HSE06-D3(BJ)": 3.81, "rev-vdW-DF2": 3.53, "RPBE": 2.61, "ωB97M-V": 3.91}, {"member": "fluorinated α-Al₂O₃(0001), with 15.3 F per nm²", "note": "[surface] + H(Me₂amd) → [vacancy] + AlF₂(Me₂amd) + HF. Its own record lists a doubt.", "r²SCAN+rVV10": 4.44, "HSE06-D3(BJ)": 4.12, "rev-vdW-DF2": 3.65, "RPBE": 2.19, "ωB97M-V": 4.27}], "agreement": {"margin": 0.03, "all methods but RPBE": {"on_each_member's_sign": {"agree": 3, "disagree": 0}, "on_each_pair's_order": {"agree": 3, "disagree": 0}}, "all methods": {"on_each_member's_sign": {"agree": 3, "disagree": 0}, "on_each_pair's_order": {"agree": 2, "disagree": 1}}, "HSE06-D3(BJ) against r²SCAN+rVV10": {"on_each_member's_sign": {"agree": 3, "disagree": 0}, "on_each_pair's_order": {"agree": 3, "disagree": 0}, "mean_difference": -0.243, "mean_absolute_difference_as_percent_of_the_mean_size": 6.4, "mean_absolute_difference_in_changes_between_members_as_percent_of_their_mean_size": 9.2}, "rev-vdW-DF2 against r²SCAN+rVV10": {"on_each_member's_sign": {"agree": 3, "disagree": 0}, "on_each_pair's_order": {"agree": 3, "disagree": 0}, "mean_difference": -0.603, "mean_absolute_difference_as_percent_of_the_mean_size": 15.9, "mean_absolute_difference_in_changes_between_members_as_percent_of_their_mean_size": 18.3}, "ωB97M-V against r²SCAN+rVV10": {"on_each_member's_sign": {"agree": 3, "disagree": 0}, "on_each_pair's_order": {"agree": 3, "disagree": 0}, "mean_difference": -0.15, "mean_absolute_difference_as_percent_of_the_mean_size": 4.0, "mean_absolute_difference_in_changes_between_members_as_percent_of_their_mean_size": 2.6}, "RPBE against r²SCAN+rVV10": {"on_each_member's_sign": {"agree": 3, "disagree": 0}, "on_each_pair's_order": {"agree": 2, "disagree": 1}, "mean_difference": -1.7, "mean_absolute_difference_as_percent_of_the_mean_size": 44.7, "mean_absolute_difference_in_changes_between_members_as_percent_of_their_mean_size": 54.9}}}]}